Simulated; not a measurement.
{"material": "amorphous SiO₂/largely crystalline HfO₂ with an oxide layer of 75% Ca and 25% Sr", "family": "dipole layers between amorphous silica and largely crystalline hafnia", "design": {"dopant": "Sr", "codopant": "Ca", "share": 75}, "added_cations_1e14_per_cm2": {"Ca": 5.44, "Sr": 1.81}, "method": "Learned potentials made this structure. NEP89 quenched the two films, and PET-MAD relaxed them, and then, with every mass set to 25 u, melted the middle of the stack at 5000 K, held it at 3200 K for 4.5 ps, cooled it to 1400 K in 9 ps and then to 100 K, and relaxed it. r²SCAN at 500 eV (PAW, Γ point, dipole correction) then relaxed it for up to 12 steps, towards 0.12 eV/Å. Atoms tagged 0 stayed where the potentials put them, and those tagged 2 moved as one body. The undoped stacks' and crystalline oxides' values were calculated beforehand in the DFT code, with the same PAW files. A threshold shift is the vacuum step of a blank, which is the same stack with a layer of HfO₂, less this stack's.", "check_against_measurements": "This method missed its check: for six elements, differences between mean shifts were 0.32 V off, where 0.25 was allowed and predicting no change gives 0.44. That supports a large change's direction, and not its size. The other quantities are unchecked. No measured shift was compared for Ca. Measured with Sr alone, in other stacks: the most negative of five caps of unknown dose (Kirsch et al., Applied Physics Letters, 2008), whose shifts were 0.25 to 0.6 V in size (Sivasubramani et al., VLSI Symposium 2007).", "limits": "There is no silicon channel, gate metal or fixed charge, and the layer was put at the interface by hand. The potentials have no explicit long-range electrostatics. PET-MAD's energies favour large dipoles more than r²SCAN's do, so it probably exaggerates differences between layers. The slab's free faces can set its gap. The melt's height is fixed by an assumed volume for each oxide, which the added thickness mostly repeats.", "note": "This is one small glass. Its step scatters from glass to glass by 0.6 to 1.2 V, depending on the layer, so only the mean of many is a prediction. A state's shares are as the DFT code divides it among the atoms, and another division would give other shares.", "zero_of_the_shifts": "The blank only adds HfO₂ to HfO₂, which should shift nothing, yet its vacuum step lies 0.26 ± 0.05 V from that of the stack with no layer, for an unknown cause. So the zero of these shifts is unsure by about that much, and those from the blank were mostly more negative than the measured ones.", "threshold_shift_of_all_cells_V": {"mean": -0.994, "standard_error": 0.088, "cells": 128, "mean_from_the_stack_with_no_layer": -0.729}, "r2SCAN": {"vacuum_step_hafnia_less_silica_eV": -0.124, "slab_gap_eV": 3.967, "highest_filled_state_shares": {"O": 0.95, "Si": 0.0, "Hf": 0.03, "Sr": 0.0, "Ca": 0.01}, "lowest_empty_state_shares": {"O": 0.62, "Si": 0.14, "Hf": 0.02, "Sr": 0.16, "Ca": 0.05}, "threshold_shift_V": -1.37, "largest_force_left_eV_per_angstrom": 0.357, "dopants": {"Ca": {"effective_coordination_number": 5.14, "oxygen_bond_angstrom": 2.361, "share_of_its_oxygens_on_Si": 0.52, "share_of_its_oxygens_on_Hf": 0.56}, "Sr": {"effective_coordination_number": 3.28, "oxygen_bond_angstrom": 2.386, "share_of_its_oxygens_on_Si": 0.86, "share_of_its_oxygens_on_Hf": 0.29}}, "Si_O_Si_bridges": 43, "oxygens_on_one_Si": 10, "O_O_bonds": 0}, "HSE06_on_that_structure": {"vacuum_step_hafnia_less_silica_eV": -0.21, "slab_gap_eV": 4.924}, "structure_from_the_learned_potentials": {"cell_angstrom": [10.5, 10.5, 29.0], "elements": "O Si Si O O Si Si O O Si O O Si O O O O O Si O O O O O O O O O Si O O Si O O O Si Si O O O Si O O O Si O O Si O O Si Si Si O Si O O O O Si O O Si Si Si O Si Si O O O O Hf Hf O Hf Hf O O O Hf Hf O O O O O O O O O O Hf O O O Hf Hf Hf O O O O O O Hf O Hf O O O O O O O O O Hf Hf Hf O O O Hf O O O Hf O O Hf Hf Hf O O Hf O O Hf O O Hf O Hf O Sr Ca O O O O Ca O Ca Sr O O Ca Ca Ca", "tags": "1000101111101001001100001010101011101111000010000101110001101010001001101211121122121222121222211212211122211212112222212111111212112122221111221111111111111111", "positions_angstrom": [[0.032, 0.259, 9.948], [2.773, 7.508, 6.233], [5.548, 6.995, 7.038], [3.584, 1.217, 7.978], [2.443, 1.352, 10.288], [3.217, 6.475, 8.744], [10.495, 4.52, 10.574], [4.527, 7.844, 14.382], [4.364, 10.115, 10.154], [4.798, 9.844, 11.71], [8.317, 2.52, 9.315], [2.497, 7.604, 7.833], [4.38, 8.715, 15.844], [8.548, 8.969, 6.076], [0.393, 4.509, 6.812], [0.737, 1.189, 12.354], [6.854, 7.806, 7.55], [10.115, 5.268, 9.175], [3.824, 1.047, 9.562], [5.32, 8.284, 11.835], [9.142, 8.653, 8.646], [6.147, 5.694, 6.276], [2.276, 0.732, 5.846], [8.913, 0.657, 7.613], [5.252, 3.373, 13.214], [10.33, 0.14, 5.468], [0.53, 3.021, 10.372], [8.212, 4.478, 7.519], [0.902, 1.427, 10.818], [4.796, 1.503, 5.696], [9.038, 4.324, 11.341], [2.027, 4.667, 6.766], [2.686, 4.115, 13.039], [8.56, 9.688, 12.122], [5.045, 2.066, 9.912], [0.05, 9.358, 9.066], [5.328, 3.645, 9.756], [4.33, 7.485, 16.952], [6.142, 0.238, 12.107], [1.672, 7.866, 12.488], [6.69, 4.342, 6.976], [7.545, 0.778, 5.352], [4.416, 7.71, 6.081], [2.776, 3.269, 6.356], [7.679, 0.346, 11.536], [5.593, 3.934, 8.119], [2.401, 5.958, 5.798], [9.656, 5.201, 7.628], [9.346, 6.672, 7.017], [8.009, 1.94, 11.829], [8.824, 0.057, 6.081], [4.142, 4.274, 12.424], [1.48, 7.22, 11.052], [0.598, 8.169, 10.051], [1.202, 10.078, 6.173], [2.55, 5.073, 8.254], [4.798, 6.534, 8.398], [0.724, 5.751, 11.354], [4.213, 4.324, 10.725], [6.364, 1.635, 6.109], [6.689, 4.036, 10.583], [6.475, 1.238, 7.691], [8.036, 3.163, 10.773], [3.366, 1.736, 6.463], [7.773, 1.135, 8.675], [0.888, 9.844, 7.764], [5.365, 7.225, 13.119], [8.456, 7.984, 7.341], [6.737, 3.186, 5.864], [6.904, 6.776, 13.206], [7.493, 0.134, 9.902], [1.851, 8.677, 5.58], [4.436, 3.447, 19.388], [4.578, 2.232, 23.222], [4.513, 10.064, 18.043], [8.218, 3.415, 19.555], [1.147, 8.701, 19.441], [2.827, 1.084, 23.646], [9.162, 3.882, 14.872], [8.481, 4.509, 17.879], [2.825, 10.15, 22.119], [6.331, 10.148, 22.117], [2.799, 4.591, 20.052], [4.578, 3.485, 21.64], [2.862, 6.836, 10.269], [6.33, 8.775, 23.587], [9.828, 8.774, 23.598], [8.089, 8.737, 21.635], [3.001, 9.582, 15.851], [2.826, 6.336, 23.647], [6.366, 9.957, 19.98], [4.578, 0.76, 21.831], [9.826, 4.894, 22.123], [8.078, 6.013, 21.827], [6.329, 1.083, 23.645], [2.773, 9.901, 20.034], [7.982, 8.538, 19.434], [4.578, 7.483, 23.219], [2.718, 6.144, 17.649], [1.07, 8.737, 21.635], [8.08, 3.487, 21.638], [9.805, 9.949, 19.938], [8.312, 7.198, 17.862], [7.719, 1.931, 18.31], [1.077, 0.764, 21.83], [2.824, 4.896, 22.125], [4.576, 6.01, 21.832], [1.128, 3.467, 19.542], [4.952, 2.083, 17.968], [6.329, 3.525, 23.593], [2.932, 7.46, 19.329], [8.08, 0.764, 21.827], [2.757, 1.941, 16.032], [9.904, 7.469, 19.847], [1.077, 3.485, 21.643], [2.824, 8.776, 23.587], [6.328, 6.335, 23.646], [8.08, 2.23, 23.221], [6.328, 4.897, 22.122], [8.114, 3.142, 16.333], [4.579, 8.735, 21.635], [4.479, 5.9, 12.776], [0.955, 7.317, 17.759], [6.294, 0.524, 17.462], [6.329, 4.213, 19.861], [8.054, 9.933, 17.863], [9.832, 4.743, 20.023], [8.079, 7.483, 23.218], [4.311, 4.832, 17.962], [9.824, 3.522, 23.597], [9.648, 0.707, 18.24], [2.866, 0.698, 17.551], [1.074, 7.484, 23.22], [6.188, 7.471, 19.383], [9.825, 6.331, 23.648], [9.828, 10.145, 22.121], [9.828, 1.08, 23.648], [1.075, 6.011, 21.832], [4.584, 8.688, 19.536], [2.569, 2.198, 18.988], [5.652, 9.761, 15.814], [9.891, 6.137, 18.389], [2.828, 3.525, 23.598], [1.077, 2.23, 23.225], [2.568, 5.301, 15.839], [8.052, 7.656, 11.243], [7.283, 4.593, 13.752], [1.033, 10.3, 17.968], [3.805, 10.335, 12.837], [1.019, 4.688, 17.939], [9.991, 2.208, 19.564], [2.422, 6.173, 13.849], [9.921, 1.974, 16.706], [4.392, 3.662, 15.962], [1.646, 10.054, 13.724], [6.553, 4.434, 15.87], [6.755, 1.652, 15.826], [5.336, 1.042, 14.127], [6.382, 6.01, 17.61], [0.899, 3.37, 15.624]]}, "structure_after_r2SCAN": {"cell_angstrom": [10.5, 10.5, 29.0], "elements": "O Si Si O O Si Si O O Si O O Si O O O O O Si O O O O O O O O O Si O O Si O O O Si Si O O O Si O O O Si O O Si O O Si Si Si O Si O O O O Si O O Si Si Si O Si Si O O O O Hf Hf O Hf Hf O O O Hf Hf O O O O O O O O O O Hf O O O Hf Hf Hf O O O O O O Hf O Hf O O O O O O O O O Hf Hf Hf O O O Hf O O O Hf O O Hf Hf Hf O O Hf O O Hf O O Hf O Hf O Sr Ca O O O O Ca O Ca Sr O O Ca Ca Ca", "tags": "1000101111101001001100001010101011101111000010000101110001101010001001101211121122121222121222211212211122211212112222212111111212112122221111221111111111111111", "positions_angstrom": [[0.107, 0.242, 9.994], [2.773, 7.508, 6.233], [5.548, 6.995, 7.038], [3.584, 1.217, 7.978], [2.509, 1.324, 10.314], [3.217, 6.475, 8.744], [10.473, 4.48, 10.537], [4.721, 7.601, 14.143], [4.381, 10.016, 9.98], [4.786, 9.624, 11.525], [8.325, 2.527, 9.27], [2.497, 7.604, 7.833], [4.667, 8.538, 15.557], [8.548, 8.969, 6.076], [0.393, 4.509, 6.812], [0.837, 1.326, 12.386], [6.854, 7.806, 7.55], [10.115, 5.268, 9.175], [3.864, 0.991, 9.539], [5.251, 8.064, 11.561], [9.142, 8.653, 8.646], [6.147, 5.694, 6.276], [2.276, 0.732, 5.846], [8.913, 0.657, 7.613], [4.973, 3.146, 12.979], [10.33, 0.14, 5.468], [0.579, 3.006, 10.335], [8.212, 4.478, 7.519], [0.971, 1.437, 10.814], [4.796, 1.503, 5.696], [9.02, 4.24, 11.268], [2.027, 4.667, 6.766], [2.506, 4.217, 12.821], [8.684, 9.771, 12.132], [5.1, 1.991, 9.899], [0.05, 9.358, 9.066], [5.304, 3.58, 9.715], [4.759, 7.402, 16.749], [6.114, -0.003, 12.007], [1.418, 7.842, 12.471], [6.69, 4.342, 6.976], [7.545, 0.778, 5.352], [4.416, 7.71, 6.081], [2.776, 3.269, 6.356], [7.646, 0.264, 11.515], [5.593, 3.934, 8.119], [2.401, 5.958, 5.798], [9.656, 5.201, 7.628], [9.346, 6.672, 7.017], [7.877, 1.894, 11.783], [8.824, 0.057, 6.081], [3.985, 4.178, 12.228], [1.437, 7.183, 11.02], [0.599, 8.144, 10.013], [1.202, 10.078, 6.173], [2.55, 5.073, 8.254], [4.798, 6.534, 8.398], [0.634, 5.746, 11.328], [4.086, 4.23, 10.545], [6.364, 1.635, 6.109], [6.636, 3.982, 10.588], [6.475, 1.238, 7.691], [7.994, 3.104, 10.728], [3.366, 1.736, 6.463], [7.773, 1.135, 8.675], [0.888, 9.844, 7.764], [5.499, 7.058, 12.825], [8.456, 7.984, 7.341], [6.737, 3.186, 5.864], [7.042, 6.671, 12.951], [7.529, 0.121, 9.876], [1.851, 8.677, 5.58], [4.688, 3.295, 18.781], [4.806, 2.163, 22.52], [4.782, 9.911, 17.436], [8.455, 3.308, 18.866], [1.346, 8.61, 18.766], [3.055, 1.015, 22.944], [9.182, 3.734, 14.111], [8.74, 4.364, 17.178], [3.053, 10.08, 21.417], [6.559, 10.079, 21.415], [3.006, 4.568, 19.311], [4.806, 3.416, 20.938], [2.833, 6.805, 10.284], [6.558, 8.706, 22.885], [10.056, 8.705, 22.896], [8.317, 8.668, 20.933], [3.201, 9.227, 15.528], [3.054, 6.267, 22.945], [6.628, 9.88, 19.224], [4.806, 0.691, 21.129], [10.054, 4.825, 21.421], [8.306, 5.944, 21.125], [6.557, 1.014, 22.943], [2.985, 9.865, 19.258], [8.246, 8.431, 18.766], [4.806, 7.414, 22.517], [2.912, 5.86, 17.387], [1.298, 8.668, 20.933], [8.308, 3.418, 20.936], [10.036, 9.858, 19.236], [8.53, 7.085, 17.178], [7.972, 1.801, 17.643], [1.305, 0.695, 21.128], [3.052, 4.827, 21.423], [4.804, 5.941, 21.13], [1.313, 3.349, 18.876], [5.172, 1.897, 17.432], [6.557, 3.456, 22.891], [3.111, 7.361, 18.845], [8.308, 0.694, 21.125], [3.092, 1.529, 15.344], [10.107, 7.359, 19.191], [1.305, 3.416, 20.941], [3.052, 8.707, 22.885], [6.556, 6.266, 22.944], [8.308, 2.161, 22.518], [6.556, 4.828, 21.42], [8.28, 2.972, 15.661], [4.807, 8.666, 20.933], [4.641, 5.684, 12.574], [1.204, 7.208, 17.154], [6.559, 0.364, 16.906], [6.584, 4.103, 19.18], [8.34, 9.789, 17.148], [10.03, 4.64, 19.345], [8.307, 7.414, 22.516], [4.629, 4.679, 17.419], [10.052, 3.454, 22.895], [9.876, 0.594, 17.492], [3.126, 0.52, 17.092], [1.302, 7.415, 22.518], [6.515, 7.318, 18.911], [10.053, 6.262, 22.945], [10.056, 10.076, 21.418], [10.056, 1.01, 22.946], [1.303, 5.942, 21.129], [4.856, 8.455, 18.835], [2.786, 2.135, 18.336], [5.89, 9.588, 15.296], [10.107, 6.039, 17.722], [3.056, 3.456, 22.896], [1.305, 2.161, 22.523], [2.982, 5.264, 15.506], [8.978, 7.548, 12.021], [7.101, 4.41, 13.247], [1.227, 10.188, 17.248], [3.708, 10.072, 12.587], [1.208, 4.612, 17.357], [10.23, 2.1, 18.806], [2.661, 6.356, 13.78], [10.086, 1.726, 15.837], [4.493, 3.533, 15.466], [1.695, 10.043, 13.833], [6.679, 4.25, 15.352], [6.901, 1.501, 15.24], [5.095, 0.897, 13.91], [6.627, 5.824, 17.093], [0.864, 2.93, 14.168]]}, "run_times": ["melt and quench of 2 cells with the learned potential PET-MAD, 64 runs (160 atoms): 1,913 to 5,039 s each on 4 vCPUs (AMD EPYC, Intel Xeon).", "r²SCAN relaxation, 128 runs (160 atoms): 140 to 830 s each on 16 vCPUs (AMD EPYC, Intel Xeon).", "HSE06 single point, 4 runs (160 atoms): 437 to 638 s each on 16 vCPUs (AMD EPYC)."]}